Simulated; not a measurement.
{"formula": "LaIr2Ga5", "space_group": "Immm", "property": "relaxed structure and formation energy", "method": {"name": "r²SCAN", "program": "dft", "known_error": "On alloys and other crystals with few anions or none in our tests, it missed measured formation enthalpies by 0.05 eV per atom and volumes by 1.5% on average. Its competing phases and elements may have used any of our builds. Put on one zero, their energies agreed within 0.13 meV per atom in nine of ten, but about one magnetic run in fifty ended in another state."}, "notes": ["A learned potential took the relaxation's first steps, and DFT finished it. No distortion of lower symmetry was looked for, except any that an order of spins or orbitals brings, so the crystal may be unstable against one.", "The values with spin–orbit coupling rest on a further run, with no atom moved. All the others leave it out.", "The hull is built from a list of measured and predicted phases of these elements, in the same method. Most of those were relaxed by a learned potential and then loosely by DFT, which in a few left the potential's cell as it was.", "In our tests the cohesive energies of 22 transition metals missed by 0.4 eV per atom on average, and a compound carries its elements' errors in proportion.", "The states at the Fermi level are averaged over about 0.1 eV.", "A label such as Ga1 counts that element's sites, in the structure's order.", "The formation energy is relative to double hcp La, fcc Ir and α-Ga.", "Our list of phases has no other structure of this formula, so none was compared."], "structure": {"cell": {"a": 4.1, "b": 7.146, "c": 10.095}, "sites": [["La", "2a", 0, 0, 0], ["Ir", "4j", 0.5, 0, 0.2653], ["Ga", "2d", 0.5, 0, 0.5], ["Ga", "8l", 0, 0.194, 0.3478]], "relaxed_in": "r²SCAN", "before_relaxation": {"source": "a calculated one from the Alexandria database", "space_group": "Immm", "cell": {"a": 4.086, "b": 7.286, "c": 10.146}, "sites": [["La", "2a", 0, 0, 0], ["Ir", "4j", 0.5, 0, 0.2633], ["Ga", "2d", 0.5, 0, 0.5], ["Ga", "8l", 0, 0.1959, 0.3493]]}}, "values": {"formation_energy_eV_per_atom": -0.652, "energy_above_hull_meV_per_atom": 54, "cohesive_energy_eV_per_atom": 4.7, "band_gap_eV": 0.0, "states_at_fermi_level_per_eV_per_atom": 0.39, "unenhanced_sommerfeld_coefficient_mJ_per_K2_per_mol_of_atoms": 0.92, "density_g_per_cm3": 9.79, "volume_Å3_per_atom": 18.48, "magnetic_order": "none", "formation_energy_with_spin_orbit_eV_per_atom": -0.644, "band_gap_with_spin_orbit_eV": 0.0, "states_at_fermi_level_with_spin_orbit_per_eV_per_atom": 0.39, "dimensions_of_bonding": 3, "is_polar": false, "nearest_neighbours_Å": {"Ir–Ga": 2.37, "La–Ga": 3.37}, "neighbours": {"La": "14 Ga (8 at 3.37, 2 at 3.57 and 4 at 3.77 Å) and 4 Ir at 3.37 Å", "Ir": "7 Ga (1 at 2.37, 2 at 2.47 and 4 at 2.61 Å) and 2 La at 3.37 Å", "Ga1": "2 Ir at 2.37 Å (180° apart), 8 Ga at 2.91 Å and 2 La at 3.57 Å", "Ga2": "3 Ir (1 at 2.47 and 2 at 2.61 Å), 6 Ga at 2.77 to 3.07 Å and 3 La (2 at 3.37 and 1 at 3.77 Å)"}, "lowest_mixture_of_other_formulas": [{"formula": "La2Ir3Ga9", "space_group": "Cmcm", "share_of_atoms": 0.729, "formation_energy_eV_per_atom": -0.731, "structure_is_by_analogy": true}, {"formula": "Ir3Ga5", "space_group": "P-4n2", "share_of_atoms": 0.167, "formation_energy_eV_per_atom": -0.517, "structure_is_from": "the Materials Project"}, {"formula": "La2Ir3Ga5", "space_group": "Ibam", "share_of_atoms": 0.104, "formation_energy_eV_per_atom": -0.831, "structure_is_from": "Alexandria"}], "energy_above_that_mixture_meV_per_atom": 54}, "notes_on_the_results": {"notes": ["No lower state came from starting with parallel or opposed spins."]}, "run_times": {"relaxation_and_ground_state": ["The learned potential PET-MAD, first guess at the structure, which DFT may not use (8 atoms): 9 s on 4 vCPUs (AMD EPYC).", "r²SCAN single point, 7 runs (8 atoms): from 6 s (72 k-points, spin-polarised) to 18 s (288 k-points, spin-polarised, light settings) on 4 vCPUs (AMD EPYC), summing to 78 s.", "r²SCAN single point, 4 runs (16 atoms, 144 k-points, spin-polarised, light settings): 9 to 24 s each on 16 vCPUs (AMD EPYC), summing to 55 s.", "r²SCAN relaxation (8 atoms, 288 k-points, 5 steps): 8 s on 16 vCPUs (AMD EPYC).", "r²SCAN single point with band energies (8 atoms, 288 k-points, bands at 244 k-points): 8 s on 16 vCPUs (AMD EPYC).", "r²SCAN single point with density of states (8 atoms, 135 k-points, 1,080-point k-mesh for the density of states): 12 s on 4 vCPUs (AMD EPYC).", "r²SCAN+SOC single point with density of states (8 atoms, 135 k-points, 1,080-point k-mesh for the density of states): 18 s on 16 vCPUs (AMD EPYC).", "Together these used 30 vCPU-minutes."]}}